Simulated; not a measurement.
{"formula": "C5H5CuIN3O2", "space_group": "P2_1/c", "property": "relaxed structure and formation energy", "method": {"name": "r²SCAN+rVV10", "program": "dft", "known_error": "On molecular and organic crystals with hydrogen in our tests, none with a Hubbard U, it put 14 formation energies 0.1 eV per atom below their measured enthalpies, and made volumes 5% too small, on average. Its competing phases and elements may have used any of our builds. Put on one zero, their energies agreed within 0.13 meV per atom in nine of ten, but about one magnetic run in fifty ended in another state."}, "notes": ["The values with spin–orbit coupling rest on a further run, with no atom moved. All the others leave it out.", "The hull is built from a list of measured and predicted phases of these elements, in the same method. Most of those were relaxed by a learned potential and then loosely by DFT, which in a few left the potential's cell as it was.", "In our tests the cohesive energies of 22 transition metals missed by 0.4 eV per atom on average, and a compound carries its elements' errors in proportion.", "The formation energy leaves out zero-point energy, which matters with so much hydrogen, and in our tests those of compounds rich in N–H bonds lay 0.06 to 0.19 eV per atom below their measured enthalpies.", "An organic compound can lie far above the hull and still keep, since its bonds change only over high barriers.", "The groups are judged by their atoms' distances, and leave out bonds to metals.", "A label such as C1 counts that element's sites, in the structure's order.", "The formation energy is relative to fcc Cu, graphite, O₂ molecules, N₂ molecules, H₂ molecules and solid I₂.", "Our list of phases has no other structure of this formula, so none was compared.", "r²SCAN binds monovalent Cu in halides too weakly against divalent Cu and the metal, by 0.3 to 0.5 eV for each Cu atom in our tests against measurement. So it makes the real CuCl, CuBr and CuI unstable, and halides with less Cu too stable.", "r²SCAN+rVV10 puts Cu's and Ag's filled d levels too high, so such a compound's gap is typically 0.6 to 1.1 eV too narrow, and can close."], "structure": {"cell": {"a": 4.109, "b": 14.023, "c": 13.879, "beta": 104.32}, "sites": [["Cu", "4e", 0.2102, 0.0492, 0.4542], ["C", "4e", 0.0349, 0.1511, 0.8693], ["C", "4e", 0.0579, 0.7246, 0.9883], ["C", "4e", 0.1117, 0.6172, 0.5594], ["C", "4e", 0.1386, 0.2477, 0.8721], ["C", "4e", 0.1583, 0.6813, 0.4865], ["O", "4e", 0.3681, 0.5655, 0.4026], ["O", "4e", 0.375, 0.7121, 0.3527], ["N", "4e", 0.0916, 0.191, 0.4438], ["N", "4e", 0.2904, 0.219, 0.3049], ["N", "4e", 0.3095, 0.651, 0.4094], ["H", "4e", 0.0776, 0.105, 0.8111], ["H", "4e", 0.0974, 0.675, 0.9324], ["H", "4e", 0.196, 0.5441, 0.5597], ["H", "4e", 0.3319, 0.2392, 0.7502], ["H", "4e", 0.3663, 0.1501, 0.3065], ["I", "4e", 0.3895, 0.0227, 0.6472]], "relaxed_in": "r²SCAN+rVV10", "before_relaxation": {"source": "a measured one from the Crystallography Open Database", "space_group": "P2_1/c", "cell": {"a": 4.228, "b": 14.364, "c": 13.948, "beta": 102.33}, "sites": [["Cu", "4e", 0.1854, 0.0531, 0.4455], ["C", "4e", 0.0307, 0.1533, 0.8627], ["C", "4e", 0.0717, 0.7275, 0.9957], ["C", "4e", 0.1156, 0.6218, 0.5666], ["C", "4e", 0.1272, 0.247, 0.8655], ["C", "4e", 0.1652, 0.6819, 0.4942], ["O", "4e", 0.3762, 0.569, 0.4102], ["O", "4e", 0.3882, 0.7111, 0.3613], ["N", "4e", 0.0791, 0.1925, 0.436], ["N", "4e", 0.2792, 0.2172, 0.2982], ["N", "4e", 0.3186, 0.6516, 0.4166], ["H", "4e", 0.074, 0.104, 0.814], ["H", "4e", 0.1, 0.686, 0.955], ["H", "4e", 0.153, 0.567, 0.563], ["H", "4e", 0.284, 0.243, 0.754], ["H", "4e", 0.364, 0.157, 0.294], ["I", "4e", 0.3862, 0.0244, 0.6402]]}}, "values": {"formation_energy_eV_per_atom": -0.135, "energy_above_hull_meV_per_atom": 338, "cohesive_energy_eV_per_atom": 4.6, "band_gap_eV": 0.81, "gap_is_direct": false, "least_direct_gap_eV": 1.0, "density_g_per_cm3": 2.82, "volume_Å3_per_atom": 11.4, "magnetic_order": "none", "formation_energy_with_spin_orbit_eV_per_atom": -0.133, "band_gap_with_spin_orbit_eV": 0.76, "least_direct_gap_with_spin_orbit_eV": 0.95, "covalent_groups_of_non_metals_per_formula_unit": {"C5H5N3O2": 1}, "dimensions_of_bonding": 1, "is_polar": false, "nearest_neighbours_Å": {"N–H": 1.01, "C–H": 1.08, "O–N": 1.23, "C–N": 1.33, "C–C": 1.36, "Cu–N": 2.04, "Cu–I": 2.62}, "neighbours": {"Cu": "1 N at 2.04 Å, 3 I (2 at 2.62 and 1 at 2.71 Å) and 2 Cu at 2.75 and 2.77 Å [CuNI₃ tetrahedron, angles 99 to 120°]", "C1 and C3": "1 H at 1.08 Å and 2 C at 1.36 to 1.42 Å (C–C–C 118 to 120°)", "C2": "1 H at 1.08 Å, 1 N at 1.33 Å and 1 C at 1.38 Å (N–C–C 123°)", "C4": "2 N at 1.33 and 1.36 Å and 1 C at 1.42 Å", "C5": "2 C at 1.38 and 1.40 Å and 1 N at 1.43 Å", "O1 and O2": "1 N at 1.23 to 1.24 Å", "N1": "2 C at 1.33 and 1.36 Å (118° apart) and 1 Cu at 2.04 Å", "N2": "2 H at 1.01 Å (118° apart) and 1 C at 1.33 Å", "N3": "2 O at 1.23 and 1.24 Å (123° apart) and 1 C at 1.43 Å", "H1, H2 and H3": "1 C at 1.08 Å", "H4": "1 N at 1.01 Å, facing 1 O at 2.19 Å (N–H···O 122°)", "H5": "1 N at 1.01 Å, facing 1 I at 2.64 Å (N–H···I 167°)", "I": "3 Cu (2 at 2.62 and 1 at 2.71 Å)"}, "shortest_distances_of_other_pairs_Å": {"Cu–C": 2.89}, "lowest_mixture_of_other_formulas": [{"formula": "C3H3O3N3", "space_group": "C2/c", "share_of_atoms": 0.471, "formation_energy_eV_per_atom": -0.711, "structure_is_from": "the Materials Project"}, {"formula": "NH4I", "space_group": "P4/nmm", "share_of_atoms": 0.265, "formation_energy_eV_per_atom": -0.499, "structure_is_from": "the Materials Project"}, {"formula": "C", "share_of_atoms": 0.176}, {"formula": "Cu", "share_of_atoms": 0.047}, {"formula": "Cu4I5", "space_group": "I-4", "share_of_atoms": 0.026, "formation_energy_eV_per_atom": -0.215, "structure_is_from": "OQMD"}, {"formula": "N2", "space_group": "P4_2/mnm", "share_of_atoms": 0.015, "formation_energy_eV_per_atom": -0.047, "structure_is_from": "the Materials Project"}], "energy_above_that_mixture_meV_per_atom": 338}, "measured": ["Measured at 298 K: a = 4.228 Å, b = 14.364 Å, c = 13.948 Å and β = 102.33° (Chem.Commun., 2015; COD 7117775). The relaxed volume is 6.4% smaller. In the measured cell, the relaxed fractional coordinates put every atom but H within 0.16 Å of its measured place, and every H within 0.39 Å. A measured place of H is often rough, above all where it was found with X-rays, which hardly see H and put it too near the atom that it is bonded to.", "Measured: volume 12.17 Å³/atom (298 K, diffraction).", "Measured: volume 12.76 Å³/atom (296 K, diffraction)."], "notes_on_the_results": {"notes": ["DFT reaches this structure both by itself and after a learned potential has taken the relaxation's first steps. No distortion of lower symmetry was looked for, except any that an order of spins or orbitals brings, so the crystal may be unstable against one.", "Its volume ends 6% smaller than in the measured structure from which it began. The calculation leaves out thermal and zero-point expansion.", "Through its 3 I, Cu shares edges with 2 Cu, and corners with 2 Cu (Cu–I–Cu 101°). That count leaves out C, O and N.", "The strongest bonds, judged by their lengths, form chains, and the shortest contact between those is O–H at 2.19 Å. Between atoms other than H it is O–N at 2.86 Å.", "No moments survive from a start with parallel spins.", "The band gap is indirect, from the zone-boundary point k = (0, 0, 0.5) to the zone-boundary point k = (0.5, 0, 0). The least direct gap lies at Γ. Here k is in the reciprocal axes of the conventional cell."]}, "run_times": {"relaxation_and_ground_state": ["The learned potential PET-MAD, first guess at the structure, which DFT may not use (68 atoms): 48 s on 4 vCPUs (AMD EPYC).", "r²SCAN+rVV10 single point, 5 runs (68 atoms): from 11 s (16 k-points) to 37 s (64 k-points) on 16 vCPUs, summing to 1.9 min.", "r²SCAN+rVV10 relaxation, 5 runs (68 atoms): from 11 s (28 k-points, 2 steps) to 65 s (28 k-points, 12 steps) on 16 vCPUs, summing to 3.0 min.", "r²SCAN+rVV10 single point with band energies, 2 runs (68 atoms, 32 k-points): 31 s (bands at 93 k-points) and 78 s (bands at 34 k-points) on 16 vCPUs.", "r²SCAN+rVV10+SOC single point with band energies (68 atoms, 16 k-points, bands at 10 k-points): 28 s on 16 vCPUs (AMD EPYC).", "Together these used 2.0 vCPU-hours."]}}